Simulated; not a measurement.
{"series": "Core levels after adsorption of compounds of C on amorphous Al₂O₃ with 7.2 OH per nm²", "what_changes": "the ligands", "about": "These values are gathered from the members' own records, and the series may have further members that aren't given here. A pair of members is compared in the methods that have both. The methods disagree on it if two put it in opposite orders, each by more than any stated margin, and it's otherwise too close to tell if one is within that margin. Signs are counted likewise. A percentage is null where the mean size is within the margin. Agreement between methods doesn't show that they're right.", "quantities": [{"quantity": "F 1s binding energy from the clean face's vacuum level, in eV", "methods_and_checks": ["Plane-wave PAW DFT in VASP 6.6.1, as the difference of total energies with and without a core hole, corrected on a surface for the hole's periodic images. Each functional takes the same structure, which r²SCAN+rVV10 in our DFT code relaxed, mostly from a learned potential's proposal. Each element's binding energies are tied to one measured line, so the functionals' agreement on their size shows little, and it's their changes between members that test them. The runs have a frozen core, and on our test molecules r²SCAN's 2p shifts of Al, Si, P and S were on average 6 to 7% larger than all-electron PySCF's, by up to 0.6 eV, and some metals' were off by as large a share or more. A small shift whose initial- and final-state parts nearly cancel can be off by a larger one. A member with unlike atoms of an element gives the sort that its note names. Unless the quantity names an element, that atom can be of another element from one member to the next, as the one that binds comes first. Outside metals each face has its own zero, its vacuum level, so a change of binding energy between faces includes that of their potentials, and spectra wouldn't show it as it stands. Members can differ in their site and coverage, and their own records have the known errors."], "members": [{"member": "CH3F", "note": "1s of F in CH3F, bonded to C, and to Al of the surface; its sort is unchecked against measurements", "r²SCAN": 693.29, "HSE06": 693.24, "PBEsol": 693.27}, {"member": "CH2F2", "note": "1s of F in CH2F2, bonded to C, and to Al of the surface; its sort is unchecked against measurements", "r²SCAN": 693.57, "HSE06": 693.54, "PBEsol": 693.5}], "agreement": {"margin": 0.1, "all methods": {"on_each_member's_sign": {"agree": 2, "disagree": 0}, "on_each_pair's_order": {"agree": 1, "disagree": 0}}, "HSE06 against r²SCAN": {"on_each_member's_sign": {"agree": 2, "disagree": 0}, "on_each_pair's_order": {"agree": 1, "disagree": 0}, "mean_difference": -0.04, "mean_absolute_difference_as_percent_of_the_mean_size": 0.0, "mean_absolute_difference_in_changes_between_members_as_percent_of_their_mean_size": 7.1}, "PBEsol against r²SCAN": {"on_each_member's_sign": {"agree": 2, "disagree": 0}, "on_each_pair's_order": {"agree": 1, "disagree": 0}, "mean_difference": -0.045, "mean_absolute_difference_as_percent_of_the_mean_size": 0.0, "mean_absolute_difference_in_changes_between_members_as_percent_of_their_mean_size": 17.9}}}, {"quantity": "shift of the named atom's line from the free molecule's, in eV", "methods_and_checks": ["Plane-wave PAW DFT in VASP 6.6.1, as the difference of total energies with and without a core hole, corrected on a surface for the hole's periodic images. Each functional takes the same structure, which r²SCAN+rVV10 in our DFT code relaxed, mostly from a learned potential's proposal. Each element's binding energies are tied to one measured line, so the functionals' agreement on their size shows little, and it's their changes between members that test them. The runs have a frozen core, and on our test molecules r²SCAN's 2p shifts of Al, Si, P and S were on average 6 to 7% larger than all-electron PySCF's, by up to 0.6 eV, and some metals' were off by as large a share or more. A small shift whose initial- and final-state parts nearly cancel can be off by a larger one. A member with unlike atoms of an element gives the sort that its note names. Unless the quantity names an element, that atom can be of another element from one member to the next, as the one that binds comes first. Outside metals each face has its own zero, its vacuum level, so a change of binding energy between faces includes that of their potentials, and spectra wouldn't show it as it stands. Members can differ in their site and coverage, and their own records have the known errors."], "members": [{"member": "CH3F", "note": "1s of F in CH3F, bonded to C, and to Al of the surface; counted from free CH3F's F bonded to C; its sort is unchecked against measurements", "r²SCAN": 0.44, "HSE06": 0.42, "PBEsol": 0.32}, {"member": "CH2F2", "note": "1s of F in CH2F2, bonded to C, and to Al of the surface; counted from free CH2F2's F bonded to C; its sort is unchecked against measurements", "r²SCAN": -0.15, "HSE06": -0.16, "PBEsol": -0.26}], "agreement": {"margin": 0.1, "all methods": {"on_each_member's_sign": {"agree": 2, "disagree": 0}, "on_each_pair's_order": {"agree": 1, "disagree": 0}}, "HSE06 against r²SCAN": {"on_each_member's_sign": {"agree": 2, "disagree": 0}, "on_each_pair's_order": {"agree": 1, "disagree": 0}, "mean_difference": -0.015, "mean_absolute_difference_as_percent_of_the_mean_size": 5.1, "mean_absolute_difference_in_changes_between_members_as_percent_of_their_mean_size": 1.7}, "PBEsol against r²SCAN": {"on_each_member's_sign": {"agree": 2, "disagree": 0}, "on_each_pair's_order": {"agree": 1, "disagree": 0}, "mean_difference": -0.115, "mean_absolute_difference_as_percent_of_the_mean_size": 39.0, "mean_absolute_difference_in_changes_between_members_as_percent_of_their_mean_size": 1.7}}}, {"quantity": "C 1s binding energy from the clean face's vacuum level, in eV", "methods_and_checks": ["Plane-wave PAW DFT in VASP 6.6.1, as the difference of total energies with and without a core hole, corrected on a surface for the hole's periodic images. Each functional takes the same structure, which r²SCAN+rVV10 in our DFT code relaxed, mostly from a learned potential's proposal. Each element's binding energies are tied to one measured line, so the functionals' agreement on their size shows little, and it's their changes between members that test them. The runs have a frozen core, and on our test molecules r²SCAN's 2p shifts of Al, Si, P and S were on average 6 to 7% larger than all-electron PySCF's, by up to 0.6 eV, and some metals' were off by as large a share or more. A small shift whose initial- and final-state parts nearly cancel can be off by a larger one. A member with unlike atoms of an element gives the sort that its note names. Unless the quantity names an element, that atom can be of another element from one member to the next, as the one that binds comes first. Outside metals each face has its own zero, its vacuum level, so a change of binding energy between faces includes that of their potentials, and spectra wouldn't show it as it stands. Members can differ in their site and coverage, and their own records have the known errors."], "members": [{"member": "CH3F", "note": "1s of C in CH3F, bonded to 3 H and F; its own record has a doubt; its sort is unchecked against measurements. Its energy was slow to settle, probably as electrons drifted into a level that the hole pulls down, so every functional's value may include some or all of that transfer. Its values, but for PBEsol's, are from a second start, which stops sooner, with less transfer of electrons, and where a transfer is real the first may be the better.", "HSE06": 293.36, "PBEsol": 293.03}, {"member": "CH2F2", "note": "1s of C in CH2F2, bonded to 2 H and 2 F; its own record has a doubt; its sort is unchecked against measurements. Its energy was slow to settle, probably as electrons drifted into a level that the hole pulls down, so every functional's value may include some or all of that transfer.", "HSE06": 295.96, "PBEsol": 295.53}]}, {"quantity": "shift from the substrate's own line, of a surface atom that the species has changed, in eV", "methods_and_checks": ["Plane-wave PAW DFT in VASP 6.6.1, as the difference of total energies with and without a core hole, corrected on a surface for the hole's periodic images. Each functional takes the same structure, which r²SCAN+rVV10 in our DFT code relaxed, mostly from a learned potential's proposal. Each element's binding energies are tied to one measured line, so the functionals' agreement on their size shows little, and it's their changes between members that test them. The runs have a frozen core, and on our test molecules r²SCAN's 2p shifts of Al, Si, P and S were on average 6 to 7% larger than all-electron PySCF's, by up to 0.6 eV, and some metals' were off by as large a share or more. A small shift whose initial- and final-state parts nearly cancel can be off by a larger one. A member with unlike atoms of an element gives the sort that its note names. Unless the quantity names an element, that atom can be of another element from one member to the next, as the one that binds comes first. Outside metals each face has its own zero, its vacuum level, so a change of binding energy between faces includes that of their potentials, and spectra wouldn't show it as it stands. Members can differ in their site and coverage, and their own records have the known errors."], "members": [{"member": "CH3F", "note": "2p3/2 of surface Al bonded to 5 O, and to F of the species; its sort is unchecked against measurements", "r²SCAN": 0.9, "HSE06": 0.92, "PBEsol": 0.87}, {"member": "CH2F2", "note": "2p3/2 of surface Al bonded to 5 O, and to F of the species; its sort is unchecked against measurements", "r²SCAN": 0.91, "HSE06": 0.93, "PBEsol": 0.87}], "agreement": {"margin": 0.1, "all methods": {"on_each_member's_sign": {"agree": 2, "disagree": 0}, "on_each_pair's_order": {"agree": 0, "disagree": 0, "too_close_to_tell": 1}}, "HSE06 against r²SCAN": {"on_each_member's_sign": {"agree": 2, "disagree": 0}, "on_each_pair's_order": {"agree": 0, "disagree": 0, "too_close_to_tell": 1}, "mean_difference": 0.02, "mean_absolute_difference_as_percent_of_the_mean_size": 2.2, "mean_absolute_difference_in_changes_between_members_as_percent_of_their_mean_size": null}, "PBEsol against r²SCAN": {"on_each_member's_sign": {"agree": 2, "disagree": 0}, "on_each_pair's_order": {"agree": 0, "disagree": 0, "too_close_to_tell": 1}, "mean_difference": -0.035, "mean_absolute_difference_as_percent_of_the_mean_size": 3.9, "mean_absolute_difference_in_changes_between_members_as_percent_of_their_mean_size": null}}}]}